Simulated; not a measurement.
{"formula": "Ba3CrSn2O9", "space_group": "C2/m", "property": "phonon spectrum", "method": {"name": "harmonic phonons by finite displacements in r²SCAN+U", "program": "The DFT code for the forces and phonopy 4.13 for the interpolation, with our own scripts for the force constants and sums", "known_error": "In our tests of r²SCAN on magnetic insulators, mostly with a U, the highest optical frequency at Γ, without any longitudinal shift, was typically 1% from the measured one and at worst 35% (17 crystals), and the entropy, which lacks the spins' part, up to 22% too low (4)."}, "notes": ["The force constants are from frozen waves at 6 distinct wavevectors, on a superlattice that is at least 11 Å across.", "The LO–TO splitting is from Born charges and ε∞ found by perturbation theory with PBEsol+U, on the crystal as relaxed in PBEsol+U, with a U of 2.8 eV on Cr, so the longitudinal modes and the highest frequency are less sure than the rest.", "The optical frequencies at Γ are without the shift of the longitudinal modes.", "The sums over the modes are given whether or not the crystal survives to each temperature, and leave out anharmonicity, thermal expansion and the spins' part.", "An instability between the calculated wavevectors could be missed, as could a weak one to a uniform strain.", "The Debye temperature is that of a Debye spectrum with the same mean frequency, and can lie far from the usual one, which rests on the sound waves.", "The dispersion's lines are in the reciprocal axes of the conventional cell, and run from Γ up to the wave that doubles the primitive cell. A point with * is interpolated, which is least sure for the lowest branches, and can make a real mode imaginary. At ζ = 0 the longitudinal modes have their shift for that direction.", "Wavevectors q are in the reciprocal axes of the conventional cell.", "The values leave out spin–orbit coupling.", "The remaining notes are on the crystal's structure and ground state.", "r²SCAN+U can choose the wrong magnetic order, or give one to a crystal that really has none.", "With a U, an order of the d orbitals can distort a crystal far more than it really does."], "caution": "Some of these results are doubtful; see the notes after them.", "structure": {"cell": {"a": 9.989, "b": 5.724, "c": 7.039, "beta": 90.59}, "sites": [["Ba", "2a", 0, 0, 0], ["Ba", "4i", 0.3322, 0, 0.6633], ["Cr", "2c", 0, 0, 0.5], ["Sn", "4i", 0.3335, 0, 0.1722], ["O", "2b", 0, 0.5, 0], ["O", "4e", 0.25, 0.25, 0], ["O", "4i", 0.1665, 0, 0.3399], ["O", "8j", 0.0775, 0.2393, 0.6597]], "relaxed_in": "r²SCAN+U (U = 1 eV on Cr)", "starting_structure": "a calculated one, made by putting other elements into a structure from the Materials Project or the Crystallography Open Database and relaxing it with the learned potential PET-OMat"}, "values": {"has_imaginary_modes": false, "highest_frequency_cm-1": 761, "optical_frequencies_at_gamma_cm-1": [104, 113, 114, 115, 115, 118, 147, 148, 150, 174, 175, 175, 179, 180, 184, 201, 237, 251, 254, 259, 261, 261, 263, 265, 305, 309, 321, 342, 343, 347, 366, 412, 417, 443, 444, 444, 524, 551, 585, 605, 718, 755], "highest_longitudinal_frequency_at_gamma_cm-1": 760, "frequencies_at_zone_boundary_cm-1": {"q = (0, 0, 1/2)": [73, 76, 80, 82, 113, 117, 126, 127, 129, 132, 134, 136, 161, 166, 166, 176, 176, 186, 221, 222, 243, 255, 258, 267, 295, 295, 299, 302, 306, 329, 334, 356, 358, 390, 412, 423, 440, 473, 479, 486, 590, 603, 682, 709, 761], "q = (1/2, 1/2, 0)": [88, 96, 97, 102, 103, 108, 110, 115, 119, 157, 161, 164, 182, 184, 200, 205, 218, 221, 229, 240, 252, 257, 268, 272, 292, 294, 297, 309, 310, 319, 354, 364, 372, 408, 426, 439, 450, 462, 480, 545, 566, 590, 697, 722, 728], "q = (1, 0, 0)": [88, 94, 96, 101, 101, 107, 108, 115, 118, 158, 164, 181, 184, 189, 199, 200, 209, 213, 218, 240, 240, 242, 248, 263, 287, 290, 296, 302, 318, 319, 320, 360, 365, 412, 416, 439, 441, 459, 468, 557, 568, 604, 698, 698, 743], "q = (1, 0, 1/2)": [97, 98, 100, 101, 107, 109, 113, 119, 141, 145, 150, 180, 185, 190, 193, 205, 210, 219, 220, 220, 250, 261, 264, 265, 275, 277, 288, 299, 301, 321, 334, 345, 349, 430, 437, 440, 445, 447, 478, 554, 574, 606, 657, 711, 747], "q = (1/2, 1/2, 1/2)": [97, 101, 101, 103, 107, 108, 114, 116, 132, 148, 151, 177, 186, 187, 199, 205, 214, 218, 229, 242, 262, 267, 268, 275, 277, 285, 290, 295, 309, 332, 338, 342, 370, 408, 431, 438, 450, 462, 501, 554, 570, 589, 673, 720, 734]}, "dispersion_cm-1": {"(ζ, 0, 0)": {"ζ = 0": [0, 0, 0, 105, 113, 114, 115, 116, 118, 147, 149, 156, 174, 175, 175, 180, 183, 184, 201, 250, 251, 254, 259, 261, 263, 265, 303, 305, 309, 340, 343, 347, 366, 411, 417, 418, 443, 444, 462, 524, 551, 605, 676, 718, 756], "ζ = 1/2*": [59, 59, 98, 100, 106, 110, 112, 115, 118, 150, 152, 165, 166, 188, 192, 197, 199, 199, 221, 228, 241, 246, 257, 262, 276, 281, 300, 301, 304, 336, 339, 353, 373, 404, 426, 427, 433, 462, 466, 518, 572, 604, 684, 711, 750], "ζ = 1": [88, 94, 96, 101, 101, 107, 108, 115, 118, 158, 164, 181, 184, 189, 199, 200, 209, 213, 218, 240, 240, 242, 248, 263, 287, 290, 296, 302, 318, 319, 320, 360, 365, 412, 416, 439, 441, 459, 468, 557, 568, 604, 698, 698, 743]}, "(0, ζ, 0)": {"ζ = 0": [0, 0, 0, 104, 113, 114, 115, 118, 119, 148, 148, 150, 174, 175, 179, 180, 180, 184, 237, 251, 254, 259, 259, 261, 261, 264, 302, 305, 321, 342, 343, 345, 366, 412, 417, 420, 444, 444, 477, 524, 551, 585, 688, 718, 755], "ζ = 1/2*": [82, 91, 98, 105, 106, 107, 115, 116, 123, 156, 160, 168, 183, 184, 193, 202, 221, 224, 231, 239, 244, 271, 272, 280, 285, 290, 297, 307, 317, 323, 348, 354, 367, 420, 421, 439, 445, 462, 495, 544, 560, 586, 696, 725, 728], "ζ = 1": [88, 94, 96, 101, 101, 107, 108, 115, 118, 158, 164, 181, 184, 189, 199, 200, 209, 213, 218, 240, 240, 242, 248, 263, 287, 290, 296, 302, 318, 319, 320, 360, 365, 412, 416, 439, 441, 459, 468, 557, 568, 604, 698, 698, 743]}, "(0, 0, ζ)": {"ζ = 0": [0, 0, 0, 108, 113, 114, 115, 115, 118, 147, 148, 156, 174, 175, 175, 180, 180, 184, 201, 251, 254, 255, 259, 261, 263, 265, 288, 309, 319, 342, 343, 347, 366, 390, 417, 424, 443, 444, 447, 524, 584, 605, 664, 718, 759], "ζ = 1/4*": [44, 44, 76, 100, 100, 110, 123, 123, 125, 145, 150, 151, 153, 154, 156, 186, 187, 204, 211, 224, 250, 256, 260, 264, 273, 274, 299, 310, 320, 332, 335, 354, 363, 390, 417, 421, 434, 457, 465, 511, 588, 604, 672, 714, 760], "ζ = 1/2": [73, 76, 80, 82, 113, 117, 126, 127, 129, 132, 134, 136, 161, 166, 166, 176, 176, 186, 221, 222, 243, 255, 258, 267, 295, 295, 299, 302, 306, 329, 334, 356, 358, 390, 412, 423, 440, 473, 479, 486, 590, 603, 682, 709, 761]}}, "density_of_states": {"bin_width_cm-1": 40, "percent_of_modes": [0, 1, 16, 7, 11, 9, 10, 11, 6, 2, 6, 5, 2, 2, 4, 1, 0, 4, 2, 0]}, "mean_frequency_cm-1": 299, "mean_frequency_by_element_cm-1": {"Ba": 117, "Cr": 292, "Sn": 216, "O": 378}, "debye_temperature_of_the_mean_frequency_K": 573, "widest_gap_cm-1": 51, "branch_groups": [{"branches": 42, "range_cm-1": [0, 606], "kinetic_energy_percent": {"O": 57, "Ba": 21, "Sn": 14}}, {"branches": 3, "range_cm-1": [657, 761], "kinetic_energy_percent": {"O": 96}}], "zero_point_energy_meV_per_atom": 55.5, "vibrational_free_energy_meV_per_atom": {"50 K": 55, "100 K": 54, "200 K": 43, "298 K": 23, "600 K": -74, "1000 K": -261}, "vibrational_entropy_J_per_K_mol_atoms": {"50 K": 1.4, "100 K": 5.7, "200 K": 15.1, "298 K": 22.7, "600 K": 38.3, "1000 K": 50.6}, "isochoric_heat_capacity_J_per_K_mol_atoms": {"50 K": 3.5, "100 K": 9.7, "200 K": 17.2, "298 K": 20.5, "600 K": 23.6, "1000 K": 24.4}, "isochoric_specific_heat_at_298_K_J_per_g_K": 0.364, "mean_on_site_force_constant_N_per_m": {"Ba": 126, "Cr": 296, "Sn": 394, "O": 161}, "rms_displacement_along_one_axis_at_298_K_Å": {"Ba": 0.07, "Cr": 0.057, "Sn": 0.05, "O": 0.082}, "rms_displacement_along_one_axis_at_0_K_Å": {"Ba": 0.034, "Cr": 0.036, "Sn": 0.028, "O": 0.058}, "rms_displacement_by_axis_at_298_K_Å": {"Ba": {"a": 0.07, "b": 0.07, "c": 0.07}, "Cr": {"a": 0.056, "b": 0.058, "c": 0.058}, "Sn": {"a": 0.05, "b": 0.05, "c": 0.05}, "O": {"a": 0.082, "b": 0.082, "c": 0.082}}}, "ground_state": {"method": "r²SCAN+U", "program": "dft", "energy_above_hull_meV_per_atom": 55, "magnetic_order": "antiferromagnetic"}, "notes_on_the_results": {"notes": ["The zone's boundary is listed only where a wave doubles the cell. The softest mode there has 65% of its kinetic energy on Ba, 25% on Sn and 11% on O, and moves the atoms mostly along b. Ba moves furthest.", "The forces are those of its calculated antiferromagnetic order at 0 K.", "Its d or f orbitals are ordered, and how its modes split depends on which of their states the search found.", "The remaining notes are on the crystal's structure and ground state.", "The crystal's relaxation began in space group P-3m1 with 15 atoms in the primitive cell, and didn't keep that symmetry.", "In our tests on oxides of tetravalent or pentavalent Cr, so narrow a gap in r²SCAN with a U was typically a quarter of HSE06's. So it may be several times too narrow, though the only one that we could set against measurement was too wide."]}, "run_times": {"this_property": ["r²SCAN+U single point, 134 runs (spin-polarised): from 50 s (30 atoms, 144 k-points) to 3.7 min (60 atoms, 72 k-points) on 16 vCPUs, summing to 4.8 h.", "PBEsol+U single point, 2 runs (30 atoms, 24 k-points, spin-polarised): 17 to 29 s each on 4 vCPUs (AMD EPYC).", "PBEsol+U single point, 2 runs (30 atoms, spin-polarised): 21 s (96 k-points) and 28 s (128 k-points) on 16 vCPUs (AMD EPYC).", "PBEsol+U search for the lowest filling of the orbitals (30 atoms, 8 k-points, spin-polarised, light settings): 1.8 min on 4 vCPUs (AMD EPYC).", "PBEsol+U relaxation (30 atoms, 48 k-points, spin-polarised, 6 steps): 28 s on 16 vCPUs (AMD EPYC).", "PBEsol+U single point with band energies, 2 runs (30 atoms, 96 k-points, spin-polarised): 21 s (bands at 21 k-points) and 61 s (bands at 119 k-points) on 16 vCPUs (AMD EPYC).", "PBEsol+U DFPT permittivity and Born charges with their ground state (30 atoms, 96 k-points, further k-points of its own for the field's response, spin-polarised): 5.8 min on 16 vCPUs (AMD EPYC).", "phonopy, phonon spectrum and thermal properties from given force constants (15 atoms): 7 s on 4 vCPUs (AMD EPYC).", "phonopy, phonon density of states from given force constants (15 atoms): 4 s on 4 vCPUs (AMD EPYC).", "phonopy, phonon dispersion from given force constants (15 atoms): 2 s on 4 vCPUs (AMD EPYC).", "Together these used 79 vCPU-hours."]}}